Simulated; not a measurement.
{"formula": "KReO4", "space_group": "I4_1/a", "property": "large polarons", "method": {"name": "r²SCAN, by Fröhlich's model and Feynman's solution of it, from the band masses, the Born charges and the vibrations at Γ", "program": "dft", "known_error": "In our tests on six simple semiconductors and halides, the electrons' coupling lay within 20% of the value that follows from measurements in five (listed by Devreese, arXiv:cond-mat/0004497) and was half of it in CuCl (whose measured phonon we took from memory), and holes, edges of d or f bands and compounds of Pb, Bi or Po weren't tested."}, "notes": ["Spin–orbit coupling is left out. Where an edge is made of the levels of Re, other than s levels, it can change that carrier's mass severalfold, and the other values change with the mass.", "Masses are in electron masses, at the polar phonons' energy from each band edge, and α is the Fröhlich coupling. The model leaves out short-range forces, which can trap a carrier whatever its α.", "The remaining notes are on the crystal's structure and ground state.", "The gap in r²SCAN is typically 20 to 30% too narrow, by our tests."], "caution": "Some of these results are doubtful; see the notes after them.", "values": {"electron_frohlich_coupling": 6.9, "electron_polaron_binding_meV": null, "electron_polaron_mass_m_e": null, "hole_frohlich_coupling": 10.1, "hole_polaron_binding_meV": null, "hole_polaron_mass_m_e": null, "mean_longitudinal_polar_phonon_meV": 32}, "structure": {"origin_choice": 2, "cell": {"a": 5.697, "c": 12.506}, "sites": [["K", "4a", 0, 0.25, 0.125], ["Re", "4b", 0, 0.25, 0.625], ["O", "16f", 0.1243, 0.0334, 0.7038]], "relaxed_in": "r²SCAN", "starting_structure": "a measured one from the Crystallography Open Database"}, "ground_state": {"method": "r²SCAN", "program": "dft", "energy_above_hull_meV_per_atom": 0, "magnetic_order": "none"}, "notes_on_the_results": {"notes": ["ε∞ is 2.64 and ε₀ is 5.10, and 1/ε∞ − 1/ε₀, as a mean over directions, is 0.182. The longitudinal polar modes that screen most lie between 19 and 120 meV. One mean stands for them only roughly.", "Electrons, at Γ: the conductivity mass is 2.9, and α uses ⟨√m⟩² = 3.0. Summed over the polar modes, α is 6.90, and with a mean phonon of 33 meV the length √(ħ/2mω) is 6.2 Å. The polaron is bound by 261 meV, and its mass is 59. The polaron's binding and mass count as no value, since so strongly coupled a carrier may well trap itself and hop, which a large polaron's model doesn't describe.", "Holes, at Γ: the conductivity mass is 6.1, and α uses ⟨√m⟩² = 6.3, over 2 bands. Summed over the polar modes, α is 10.08, and with a mean phonon of 32 meV the length √(ħ/2mω) is 4.3 Å. The polaron is bound by 444 meV, and its mass is 1000. The bands' mixing, which is left out, would make the polaron heavier. By direction and band, the masses run from about 2.2 to 22 or more, so one mass stands for them only roughly. The polaron's binding and mass count as no value, since so strongly coupled a carrier may well trap itself and hop, which a large polaron's model doesn't describe.", "The remaining notes are on the crystal's structure and ground state.", "The crystal's relaxation began in space group I4_1 with 12 atoms in the primitive cell, and ended within 0.03 Å of the higher symmetry of space group I4_1/a.", "An estimate puts this formula's other structure higher. It rests on a stored DFT result in the DFT code's r²SCAN+rVV10, shifted by a fit to the scale of the DFT code's r²SCAN. Only the shift depends on a structure that a learned potential relaxed."]}, "run_times": {"this_property": ["r²SCAN DFPT Γ-point phonons, permittivity and Born charges with their ground state (12 atoms, 4×4×4 k-mesh, further k-points of its own for the field's response): 20 s on 16 vCPUs (AMD EPYC).", "r²SCAN single point with band energies (12 atoms, 4×4×4 k-mesh, bands at 49 k-points): 8 s on 4 vCPUs (AMD EPYC).", "Together these used 5.9 vCPU-minutes."]}}